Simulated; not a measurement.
{"formula": "LiAl(NH2)4", "space_group": "P2_1/c", "property": "relaxed structure and formation energy", "method": {"name": "r²SCAN+rVV10", "program": "dft", "known_error": "On layered crystals in our tests, it missed measured formation enthalpies by 0.08 eV per atom and volumes by 1.9% on average. Its competing phases and elements may have used any of our builds. Put on one zero, their energies agreed within 0.13 meV per atom in nine of ten, but about one magnetic run in fifty ended in another state."}, "notes": ["The hull is built from a list of measured and predicted phases of these elements, in the same method. Most of those were relaxed by a learned potential and then loosely by DFT, which in a few left the potential's cell as it was.", "The formation energy leaves out zero-point energy, which matters with so much hydrogen, and in our tests those of compounds rich in N–H bonds lay 0.06 to 0.19 eV per atom below their measured enthalpies.", "A label such as N1 counts that element's sites, in the structure's order.", "The formation energy is relative to bcc Li, fcc Al, N₂ molecules and H₂ molecules.", "The gap in r²SCAN+rVV10 is typically 20 to 30% too narrow, by our tests."], "caution": "Some of these results are doubtful; see the notes after them.", "values": {"formation_energy_eV_per_atom": -0.619, "energy_above_hull_meV_per_atom": 0, "cohesive_energy_eV_per_atom": 3.71, "band_gap_eV": 3.93, "gap_is_direct": true, "least_direct_gap_eV": 3.93, "density_g_per_cm3": 1.39, "volume_Å3_per_atom": 8.39, "magnetic_order": "none", "dimensions_of_bonding": 2, "is_polar": false, "nearest_neighbours_Å": {"N–H": 1.01, "Al–N": 1.86, "Li–N": 2.05}, "neighbours": {"Li": "4 N at 2.05 to 2.15 Å [LiN₄, with angles of 86 to 119°]", "Al": "4 N (2 at 1.86 and 2 at 1.87 Å) [AlN₄ tetrahedron, angles 104 to 120°]", "N1, N2, N3 and N4": "2 H at 1.01 to 1.02 Å (104 to 106° apart), 1 Al at 1.86 to 1.87 Å and 1 Li at 2.05 to 2.15 Å", "H1, H3 and H5": "1 N at 1.02 Å, facing 1 N at 2.59 to 2.70 Å (N–H···N 147 to 156°)", "H2, H4, H6, H7 and H8": "1 N at 1.01 to 1.02 Å, facing 1 N at 2.79 to 2.89 Å (N–H···N 126 to 148°, beyond van der Waals contact)"}, "shortest_distances_of_other_pairs_Å": {"Li–Al": 2.71}, "lowest_mixture_of_other_formulas": [{"formula": "NH3", "space_group": "P2_13", "share_of_atoms": 0.571, "formation_energy_eV_per_atom": -0.365, "structure_is_from": "the Materials Project"}, {"formula": "LiNH2", "space_group": "I-4", "share_of_atoms": 0.286, "formation_energy_eV_per_atom": -0.587, "structure_is_from": "the Materials Project"}, {"formula": "AlN", "space_group": "P6_3mc", "share_of_atoms": 0.143, "formation_energy_eV_per_atom": -1.678, "structure_is_from": "the Materials Project"}], "energy_above_that_mixture_meV_per_atom": -4}, "structure": {"cell": {"a": 7.173, "b": 7.07, "c": 11.601, "beta": 126.99}, "sites": [["Li", "4e", 0.1507, 0.0384, 0.3772], ["Al", "4e", 0.3631, 0.7373, 0.3569], ["N", "4e", 0.2063, 0.5404, 0.2252], ["N", "4e", 0.2578, 0.7409, 0.969], ["N", "4e", 0.2618, 0.5381, 0.75], ["N", "4e", 0.3113, 0.2382, 0.017], ["H", "4e", 0.1023, 0.6953, 0.4274], ["H", "4e", 0.1421, 0.5592, 0.6422], ["H", "4e", 0.2088, 0.5474, 0.1385], ["H", "4e", 0.2368, 0.2498, 0.5686], ["H", "4e", 0.2461, 0.115, 0.9605], ["H", "4e", 0.2525, 0.0942, 0.7633], ["H", "4e", 0.3657, 0.7203, 0.5742], ["H", "4e", 0.3913, 0.038, 0.2605]], "relaxed_in": "r²SCAN+rVV10", "before_relaxation": {"source": "a calculated one from the Open Quantum Materials Database", "space_group": "P2_1/c", "cell": {"a": 7.075, "b": 7.02, "c": 11.419, "beta": 126.94}, "sites": [["Li", "4e", 0.1445, 0.0373, 0.3742], ["Al", "4e", 0.3662, 0.7396, 0.356], ["N", "4e", 0.2124, 0.5395, 0.223], ["N", "4e", 0.255, 0.7415, 0.9683], ["N", "4e", 0.2585, 0.5334, 0.7462], ["N", "4e", 0.3031, 0.2402, 0.0152], ["H", "4e", 0.0976, 0.6901, 0.424], ["H", "4e", 0.1381, 0.5584, 0.6364], ["H", "4e", 0.2091, 0.5497, 0.1321], ["H", "4e", 0.2264, 0.246, 0.5675], ["H", "4e", 0.2388, 0.114, 0.9591], ["H", "4e", 0.2647, 0.0962, 0.7625], ["H", "4e", 0.365, 0.7189, 0.5758], ["H", "4e", 0.3899, 0.0436, 0.2557]]}}, "notes_on_the_results": {"notes": ["DFT reaches this structure both by itself and after a learned potential has taken the relaxation's first steps. No distortion of lower symmetry was looked for, except any that an order of spins or orbitals brings, so the crystal may be unstable against one.", "Through its 4 N, Li shares an edge with 1 Al, and corners with 2 Al. Through its 4 N, Al shares an edge with 1 Li, and corners with 2 Li.", "The strongest bonds, judged by their lengths, form layers, and the shortest contact between those is H–H at 2.30 Å. Between atoms other than H it is N–N at 3.51 Å.", "Learned potentials relaxed some other structures of this formula and put them higher, and DFT didn't calculate them, so one may still be lower.", "The relaxed crystal is itself among the listed phases, one from OQMD.", "No moments survive from a start with parallel spins.", "The band gap is direct, at Γ."]}, "run_times": {"relaxation_and_ground_state": ["The learned potential PET-MAD, first guess at the structure, which DFT may not use (56 atoms): 25 s on 4 vCPUs (AMD EPYC).", "r²SCAN+rVV10 single point, 2 runs (56 atoms, 24 k-points, spin-polarised): 10 to 11 s each on 16 vCPUs (AMD EPYC).", "r²SCAN+rVV10 relaxation, 4 runs (56 atoms): from 5 s (18 k-points, 5 steps) to 19 s (24 k-points, 10 steps) on 16 vCPUs, summing to 50 s.", "r²SCAN+rVV10 single point with band energies, 2 runs (56 atoms, 24 k-points): 12 s (bands at 69 k-points) and 12 s (bands at 5 k-points) on 16 vCPUs.", "Together these used 27 vCPU-minutes."]}}